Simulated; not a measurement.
{"formula": "TaCl3", "space_group": "C2/m", "property": "relaxed structure and ground state", "method": {"name": "PBEsol", "program": "dft", "in_general": "The crystal is relaxed with density functional theory in a plane-wave PAW code, using PBEsol, a GGA functional, with spin. DFT starts from a learned potential's guess (PET-MAD or PET-OMat) where that lies near the starting structure, and from the starting structure too where the guess goes far. A few collinear magnetic orders are tried wherever a moment survives, and the relaxation keeps the starting symmetry unless such an order lowers it. All this is at 0 K, for perfectly ordered crystals, without zero-point energy, spin–orbit coupling, a Hubbard U or long-range dispersion forces.", "caveats": ["We have no measured structure of TaCl₃. This layered one is hypothetical, and may not be the solid that was measured."]}, "structure": {"cell": {"a": 6.117, "b": 9.731, "c": 6.75, "beta": 103.93}, "sites": [["Ta", "4g", 0, 0.1353, 0], ["Cl", "4i", 0.2421, 0, 0.2592], ["Cl", "8j", 0.2253, 0.3328, 0.2039]], "relaxed_in": "PBEsol", "starting_structure": "a calculated one from the Alexandria database", "before_relaxation": {"space_group": "C2/m", "cell": {"a": 6.27, "b": 9.908, "c": 7.111, "beta": 105.27}, "sites": [["Ta", "4g", 0, 0.1333, 0], ["Cl", "4i", 0.2424, 0, 0.2536], ["Cl", "8j", 0.2338, 0.3306, 0.1957]]}}, "values": {"volume_Å3_per_atom": 24.37, "density_g_per_cm3": 4.89, "formation_energy_eV_per_atom": -1.266, "band_gap_eV": 0.25, "least_direct_gap_eV": 0.29, "magnetic_order": "none"}, "notes_on_the_results": {"notes": ["Relaxed TaCl₃: space group C2/m, 8 atoms in the primitive cell, 24.37 Å³ per atom, 4.89 g/cm³", "Neighbours: Ta has 6 Cl (2 at 2.40, 2 at 2.43 and 2 at 2.56 Å) and 1 Ta at 2.63 Å [TaCl₆ octahedron, angles 82 to 113°]. Cl1 has 2 Ta at 2.40 Å (67° apart). Cl2 has 2 Ta at 2.43 and 2.56 Å (98° apart).", "The strongest bonds, judged by their lengths, form layers, and the shortest contact between those is Cl–Cl at 3.93 Å.", "DFT ends in this structure both from the starting structure and from a learned potential's guess.", "Formation energy: −1.266 eV per atom, from bcc Ta (space group Im-3m) and Cl₂ molecules.", "Magnetism: no moments. No lower state came from starting with parallel or opposed spins.", "Band gap (PBEsol): 0.25 eV, indirect, from the zone-boundary point k = (0, 1, 0) to a point near k = (0.22, 1, 0.3). The least direct gap is 0.29 eV, at the zone-boundary point k = (0, 1, 0). Here k is in the reciprocal axes of the conventional cell."]}, "run_times": {"this_calculation": ["The learned potential PET-MAD, first guess at the structure, which DFT may not use (8 atoms): 10 s on 4 vCPUs (AMD EPYC).", "PBEsol single point, 7 runs (8 atoms): from 7 s (63 k-points, spin-polarised, light settings) to 17 s (192 k-points) on 4 vCPUs (AMD EPYC), summing to 71 s.", "PBEsol relaxation, 3 runs (8 atoms): from 13 s (48 k-points, 7 steps) to 24 s (100 k-points, 10 steps) on 4 vCPUs (AMD EPYC), summing to 55 s.", "PBEsol relaxation (8 atoms, 192 k-points, 2 steps): 8 s on 16 vCPUs (AMD EPYC).", "PBEsol single point with band energies, 3 runs (8 atoms, 135 k-points): from 8 s (bands at 15 k-points) to 23 s (bands at 214 k-points) on 4 vCPUs (AMD EPYC), summing to 44 s.", "Together these used 14 vCPU-minutes."]}}